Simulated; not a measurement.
{"formula": "Zr2MnIr", "space_group": "P4/mmm", "property": "magnetic moments under pressure", "method": {"name": "r²SCAN, from cells of slightly less and more volume with the shape and atoms relaxed, at 0 K", "program": "dft", "known_error": "In our tests of r²SCAN on three strongly magnetic metals, the net moment's fall with pressure was within 12% of the measured one in two of them, but three times too small in YFe₂, and in 29 crystals whose d ln m/d ln V was 1 or more, another meta-GGA found no magnetic order in half, and typically differed by a factor of two in the rest."}, "notes": ["The values leave out spin–orbit coupling.", "The remaining notes are on the crystal's structure and ground state.", "r²SCAN can give a metal moments that are too large, or that the real one lacks, and can choose the wrong order."], "caution": "The crystal's structure or ground state is in some doubt; see the notes after the results.", "values": {"log_moment_slope_with_log_volume": 1.51, "hydrostatic_bulk_modulus_GPa": 119}, "structure": {"cell": {"a": 3.197, "c": 7.104}, "sites": [["Zr", "2g", 0, 0, 0.2566], ["Mn", "1c", 0.5, 0.5, 0], ["Ir", "1d", 0.5, 0.5, 0.5]], "relaxed_in": "r²SCAN", "starting_structure": "a guess, made by putting other elements into a known structure and scaling its cell"}, "ground_state": {"method": "r²SCAN", "program": "dft", "energy_above_hull_meV_per_atom": 131, "magnetic_order": "antiferromagnetic"}, "notes_on_the_results": {"notes": ["With 2% less and more volume (steps of 0.02 in ln V), and the shape and atoms relaxed, in the same magnetic order, the pressure changes by +2.48 and −2.28 GPa, which is a bulk modulus of 119 GPa. Each 1% of volume changes a by 0.25% and c by 0.50%.", "The integral of the spin density's size, which is 1.28 μB per atom, changes by −3.13% when squeezed and by +2.91% when stretched, so d ln m/d ln V is 1.51.", "The remaining notes are on the crystal's structure and ground state.", "Against the structure on which the magnetic orders were first compared, the lowest one's relaxation strains the crystal by up to 5.1%."]}, "run_times": {"this_property": ["r²SCAN relaxation in a fixed cell, 5 runs (8 atoms, 676 k-points, spin-polarised): from 15 s to 27 s (both of those: 3 steps) on 16 vCPUs (AMD EPYC), summing to 97 s."]}}